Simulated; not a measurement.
{"formula": "MgHg2Te3", "space_group": "Cc", "property": "Pockels effect", "method": {"name": "r²SCAN perturbation theory for χ⁽²⁾, the Raman tensors and the Born charges, and r²SCAN+rVV10 finite displacements for the vibrations at Γ, in a clamped cell at 0 K and at low optical frequency", "program": "The DFT code, with our own scripts for combining those by Veithen, Gonze and Ghosez's formula", "known_error": "The error of these figures isn't known, since our tests against measurement counted no such run."}, "notes": ["If spin–orbit coupling, which this response leaves out, makes the real gap narrower than r²SCAN's is without it, the electrons' response is probably larger, and if it closes or inverts the gap these values don't hold.", "The remaining notes are on the crystal's structure and ground state.", "The ground state's two gaps alone don't show whether spin–orbit coupling has inverted the bands.", "Without spin–orbit coupling, a narrow gap in r²SCAN+rVV10 of a compound of Sb, Te, Hg or Tl can be too wide as well as too narrow.", "With spin–orbit coupling a gap in r²SCAN+rVV10 is usually too narrow, unless the bands are inverted, so it needn't be nearer the real one than the gap without."], "caution": "Some of these results are doubtful; see the notes after them.", "structure": {"cell": {"a": 7.952, "b": 13.764, "c": 7.976, "beta": 109.63}, "sites": [["Mg", "4a", 0, 0.0832, 0], ["Hg", "4a", 0.0017, 0.4171, 1.0021], ["Hg", "4a", 0.0029, 0.2491, 0.504], ["Te", "4a", 0.3723, 0.0841, 0.1258], ["Te", "4a", 0.3799, 0.252, 0.6274], ["Te", "4a", 0.3798, 0.4196, 0.1303]], "relaxed_in": "r²SCAN+rVV10", "starting_structure": "a calculated one from the Open Quantum Materials Database"}, "values": {"largest_r_pm_per_V": null, "largest_n3r_pm_per_V": null, "largest_n3r_over_the_permittivity_along_the_field_pm_per_V": null}, "ground_state": {"method": "r²SCAN+rVV10", "program": "dft", "energy_above_hull_meV_per_atom": 13, "magnetic_order": "none"}, "notes_on_the_results": {"notes": ["This run failed a check, so its figures are only in these notes, as calculated, and aren't given as values. In r²SCAN+rVV10 the least direct gap is only 0.67 eV, under our limit of 0.7 eV, below which a response of third order depends strongly on the gap, and may not be converged.", "The electrons' response keeps r²SCAN's own gap, which is about 0.7 eV on its k-mesh, though a mesh can miss the band edges. The cell is clamped, as above its acoustic resonances, so the part that a piezoelectric strain adds is left out.", "r in pm/V, with its electrons' and its ions' parts in brackets, and x along a, y along b and z normal to both: r₃₃ = +14.7 (+9.73, +4.93), r₂₁ = +10.3 (+6.85, +3.45), r₆₂ = +9.43 (+6.78, +2.65), r₁₁ = −9.10 (−6.73, −2.37), r₂₃ = −7.71 (−4.99, −2.72), r₅₁ = −6.86 (−4.66, −2.20), and the other independent entries are smaller.", "The largest coefficient for any polarisation of the light and direction of the field is 14.7 pm/V, for light polarised at θ = 2° from z and φ = 0° from x, and a field at θ = 6° from z and φ = 180° from x. The clamped permittivity along that field is 16.0.", "Of that coefficient, taken as positive, the electrons give +9.70 pm/V and the ions +5.00. The ions' largest parts come from the vibrations at 32 cm⁻¹ (+1.95 pm/V, with its kinetic energy 62% on Hg and 33% on Te), 49 cm⁻¹ (+1.66 pm/V, with 60% on Te, 28% on Hg and 12% on Mg) and 36 cm⁻¹ (+0.66 pm/V, with 60% on Hg and 34% on Te).", "The electrons' refractive index n at low frequency is 3.028 for light polarised along b; 3.037 at θ = 75° from z and φ = 0° from x; 3.069 at θ = 15° from z and φ = 180° from x (x lies along a, and z is normal to a and b). A field E changes the refractive index n by −n³rE/2.", "The product n³r reaches 424 pm/V, for about the same light and field as r.", "The ratio of n³r to the clamped permittivity along the field reaches 26.6 pm/V, for about the same light and field as r."]}, "run_times": {"this_property": ["r²SCAN DFPT Raman tensors and χ⁽²⁾ with their ground state (12 atoms, 3×3×3 k-mesh, 180-point k-mesh for the density and further k-points of its own for the field's response): 50 min on 16 vCPUs (AMD EPYC).", "r²SCAN+rVV10 finite-difference Γ-point phonons with their ground state (12 atoms, 96 k-points): 18 s on one H100 GPU.", "r²SCAN DFPT permittivity and Born charges with their ground state (12 atoms, 96 k-points, further k-points of its own for the field's response): 11 min on 4 vCPUs (Intel Xeon 6975P-C).", "Together these used 14 vCPU-hours and 18 s of an H100."]}}